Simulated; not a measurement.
{"formula": "AuTi4N3", "space_group": "P6_3/mmc", "property": "optical response and colour of a metal", "method": {"name": "r²SCAN", "program": "dft", "known_error": "In our tests on 21 metals, its reflectance near 633 nm missed the measured one by 4 percentage points in the median, but by 19 to 28 in copper, TiN and AuAl₂, and in an earlier test by 38 in VN."}, "notes": ["The spectrum is that of independent particles, without local fields or spin–orbit coupling. The free electrons' damping isn't calculated, but taken as 0.1 eV. The transitions between bands are smeared by 0.1 eV, and their lifetimes, which would smooth peaks and dips, are left out.", "A reflectance is a flat surface's at normal incidence, and the colour is that of its mirror reflection in daylight. They and ε are means over polarisations. The film is free-standing and has that mean ε, and the sunlight is AM1.5G. The sphere is far smaller than the wavelength, and a value for a range is a mean over photon energy.", "The lowest plasmon is taken as the first energy at which ε₁ rises through zero with an ε₂ under 2, or under 5 if that zero is sharp. The strongest peak of energy loss can lie far higher. Over 8 eV ε₁ often grazes zero, so the plasmon can be many eV wide, and another zero could have counted. Its energy hasn't been tested against measurement."], "values": {"unscreened_plasma_energy_of_free_electrons_eV": 3.06, "least_unscreened_plasma_energy_over_polarisations_eV": 2.88, "polarisation_of_plasmon_and_onset": "none, as they are those of the mean ε", "lowest_plasmon_eV": 12.87, "interband_onset_eV": null, "reflectance_percent": {"450 nm": 54, "550 nm": 63, "633 nm": 64, "650 nm": 63}, "permittivity_at_633_nm": {"ε1": -9.4, "ε2": 22}, "interband_ε2": {"0.5 eV": 89, "0.75 eV": 80, "1 eV": 53, "1.25 eV": 40, "1.5 eV": 31, "2 eV": 21, "3 eV": 8.2, "5 eV": 7.9}, "plasmonic_quality_−ε1/ε2_at_633_nm": 0.42, "colour_CIELAB": {"L*": 83, "a*": 0, "b*": 9, "C*": 9}, "sunlight_absorbed_by_an_opaque_piece_percent": 35, "daylight_through_a_10_nm_film_percent": 29, "width_of_hyperbolic_range_eV": 0.0, "absorption_of_a_small_sphere_in_water_um2_per_um3": {"400 to 700 nm": 23, "700 to 1350 nm": 3.8}, "mean_interband_ε2_from_800_to_2500_nm": 57}, "structure": {"cell": {"a": 3.001, "c": 23.362}, "sites": [["Au", "2c", "1/3", "2/3", 0.25], ["Ti", "4e", 0, 0, 0.1531], ["Ti", "4f", "1/3", "2/3", 0.0533], ["N", "2a", 0, 0, 0], ["N", "4f", "1/3", "2/3", 0.6053]], "relaxed_in": "r²SCAN", "starting_structure": "a calculated one from the Open Quantum Materials Database"}, "ground_state": {"method": "r²SCAN", "program": "dft", "energy_above_hull_meV_per_atom": 23, "magnetic_order": "none"}, "notes_on_the_results": {"notes": ["The free electrons' plasma energy is 3.06 eV (3.1 across c and 2.9 along c). The mean ε₁ first rises through zero at 0.60 eV, but with an ε₂ of 80 that is too damped to count as a plasmon. The lowest zero that is sharp, or has little loss, is the plasmon at 12.87 eV.", "Up to 8 eV, the mean ε₂ of the transitions between bands has a local peak of 8.7 at 5.4 eV. It is already over 1 at 0.3 eV, the lowest energy that is looked at, so no onset is given. A clear window, in which it stays under 1 just above the plasmon, is looked for only where the plasmon lies under 5 eV.", "At 633 nm, depending on the polarisation, it reflects 62% across c and 68% along c, a contrast of 6 points.", "Between 0.5 and 5 eV, a small sphere of it in water absorbs with its most prominent peak at 3.56 eV, where its cross-section for each volume is 53 μm² per μm³ and ε is −1.6 + 5.8i for the polarisation that absorbs most. The sphere's plasmon needs ε₁ near −3.5 and a small ε₂.", "From 3.22 eV to 3.76 eV, ε₁ is negative for one polarisation and positive for another, and that is the widest of several such stretches. But to count as hyperbolic it has to be larger in size than ε₂ in both, and no such range is 0.05 eV wide. Within that stretch it comes nearest at 3.55 eV, where ε is −1.6 + 5.8i across c and 1.2 + 4.2i along c."]}, "run_times": {"this_property": ["r²SCAN single point with independent-particle optics (16 atoms, 392 k-points, 184 bands, k·p interpolation between the k-points): 3.2 min on 4 vCPUs (Intel Xeon)."]}}